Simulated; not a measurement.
{"formula": "TlLaCdBr6", "space_group": "P-31c", "property": "orbital make-up of the electronic states", "method": {"name": "r²SCAN+rVV10, with Löwdin's projections of the states", "program": "our DFT code", "known_error": "In our tests on 61 crystals, our DFT code and VASP agreed within 0.05 eV on a centre and 1 point on a share nine times in ten, but another choice of orbitals often changes a share by 10 to 60% of itself, and typically moves a centre by 0.1 eV, or by 0.3 for an early metal's d and 0.7 for a metal's p."}, "notes": ["Our DFT code projects the states on free atoms' orbitals, made orthogonal by Löwdin's method, and our own script averages over energy, so counts and shares are approximate.", "A shell's centre is the mean energy of the middle 80% of its filled states, over all its element's atoms, and its marks are the means around their 10% and 90% points. Its count includes its share of the bonds, so a formally empty shell has one too.", "In our tests against measurement (in arXiv:1505.05245 and arXiv:2007.11150), r²SCAN put the d states of Zn and Cd 1.6 to 3.2 eV too high.", "Energies are from the valence-band top, and states are counted down to −12 eV, or −17 for Tl 6s, Tl 6p, La 5d, Cd 4d and Br 4p. A shell may have gaps between its marks, so its centre is a mean and needn't be a level. Weight in a distant band can pull a mark far out, and the centre too.", "The shares of the highest filled and the lowest empty state are means over any states that are degenerate with them. Those within 0.3 eV can differ, since a flatter band nearby can outweigh that state.", "The d shell of La is wide enough to take in part of the neighbours' states, so its weight in the filled states can be too high.", "The f shell of La is empty in the free atom, so its count is mixed in from other states, and its weight in the filled states depends much on the projection.", "r²SCAN puts the empty f levels of La too low, so their share of the lowest empty states can be too high.", "These states are calculated without spin–orbit coupling, which would split Br 4p and Tl 6p.", "The remaining notes are on the crystal's structure and ground state.", "Without spin–orbit coupling, the gap in r²SCAN+rVV10 of a halide of Tl or Pb is typically about 10% too narrow."], "caution": "Some of these results are doubtful; see the notes after them.", "values": {"filled_shells": {"Tl 6s": {"electrons_per_atom": 2.0, "centre_eV": -3.21, "lower_mark_eV": -4.5, "upper_mark_eV": -0.3}, "Tl 6p": {"electrons_per_atom": 0.8, "centre_eV": null, "lower_mark_eV": null, "upper_mark_eV": -1.2}, "La 5d": {"electrons_per_atom": 1.6, "centre_eV": null, "lower_mark_eV": null, "upper_mark_eV": -1.2}, "La 4f": {"electrons_per_atom": 0.2, "centre_eV": -1.24, "lower_mark_eV": -2.2, "upper_mark_eV": -0.6}, "Cd 4d": {"electrons_per_atom": 10.0, "centre_eV": -7.46, "lower_mark_eV": -7.5, "upper_mark_eV": -7.4}, "Br 4p": {"electrons_per_atom": 5.5, "centre_eV": -1.66, "lower_mark_eV": -3.1, "upper_mark_eV": -0.8}}, "shares_within_0.3_eV_of_the_valence_band_top_percent": {"Br 4p": 70, "Tl 6s": 25, "La 5d": 2, "Cd 4d": 1, "La 4f": 1, "the rest": 2}, "shares_within_0.3_eV_of_the_conduction_band_bottom_percent": {"La 4f": 26, "La 5d": 20, "Br 4p": 8, "Tl 6p": 6, "the rest": 40}, "shares_of_the_highest_filled_state_percent": {"Br 4p": 70, "Tl 6s": 27, "La 4f": 1, "the rest": 2}, "shares_of_the_lowest_empty_state_percent": {"La 5d": 31, "Tl 6p": 9, "Br 4p": 7, "La 4f": 4, "the rest": 49}}, "structure": {"cell": {"a": 7.383, "c": 13.775}, "sites": [["Tl", "2b", 0, 0, 0], ["La", "2c", "1/3", "2/3", 0.25], ["Cd", "2d", "2/3", "1/3", 0.25], ["Br", "12i", 0.0172, 0.3774, 0.6302]], "relaxed_in": "r²SCAN+rVV10", "starting_structure": "a calculated one from the Alexandria database"}, "ground_state": {"method": "r²SCAN+rVV10", "program": "our DFT code", "energy_above_hull_meV_per_atom": 83, "magnetic_order": "none"}, "notes_on_the_results": {"notes": ["Part of Tl 6p lies far down, among the s bands, which pull its lower mark down to −14.0 eV, and can pull its centre too, which comes out at −4.38 eV, so neither is given as a value.", "Part of La 5d lies far down, among the s bands, which pull its lower mark down to −13.6 eV, and can pull its centre too, which comes out at −3.28 eV, so neither is given as a value.", "The rest of the states lies in shells that aren't named, such as most elements' outer s, or in no orbital, as between the atoms. At the conduction-band bottom it is so large that the named shells are a poor description. Most metals' empty p shells aren't projected on, so their neighbours' counts and shares take in part of that weight."]}, "run_times": {"this_property": ["Our DFT code, r²SCAN+rVV10 single point with density of states (18 atoms, 48 k-points, 324-point k-mesh for the density of states): 40 s on 16 vCPUs (Intel Xeon)."]}}